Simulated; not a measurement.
{"series": "C2H4* → 2 CH2* on PtSi(011)", "what_changes": "the layer that covers the face", "about": "These values are gathered from the members' own records, and the series may have further members that aren't given here. A pair of members is compared in the methods that have both. The methods disagree on it if two put it in opposite orders, each by more than any stated margin, and it's otherwise too close to tell if one is within that margin. Signs are counted likewise. A percentage is null where the mean size is within the margin. Agreement between methods doesn't show that they're right.", "quantities": [{"quantity": "the top above the free molecule, in eV", "methods_and_checks": ["Plane-wave PAW DFT. rev-vdW-DF2 made the structures and vibrations, from starts that learned potentials proposed, and r²SCAN+rVV10, optB88-vdW and RPBE are single points on those structures. optB88-vdW is close kin to rev-vdW-DF2, so their agreement shows little. RPBE has no dispersion, so it binds large fragments too weakly, to the slab and to each other. A star marks what is adsorbed. Energies are electronic, with no zero-point energy unless they say so. PET-MAD ran with D3 dispersion. A covered cell keeps its whole layer, and no barrier to getting through that is counted. Against 15 barriers of small molecules on Ru, Rh, Ir and NiAl, derived from measurements (three are those of functionals that match molecular beams, one of them RPBE), the mean absolute error was 0.41 eV (46% of the mean size) in rev-vdW-DF2, 0.50 (55%) in r²SCAN+rVV10, 0.35 (39%) in optB88-vdW and 0.16 (18%) in RPBE. On average rev-vdW-DF2 put the 7 from the gas 0.56 eV (77%) too low, the 5 splittings on the surface 0.29 eV (31%) too low and the 3 recombinations 0.28 eV (22%) too high. In rev-vdW-DF2, 29 differences between them of over 0.2 eV (0.87 on average) were 58% off, and 86% had the right sign. So rev-vdW-DF2 missed our pass mark (0.2 eV and 25%, with differences under 50% off and 85% right in sign). RPBE met it. Trends between faces are barely tested. No measured case had a halogen, a precursor or a large ligand, or was on Mo or a silicide. That check is of clean faces. Among spectators only two values were checked, water's binding among O on Ru and CO's barrier to burning among O on Rh (with 0.44 of a layer, against the measured 0.5), and the mean absolute error was 0.18 eV (20% of the mean size) in rev-vdW-DF2, 0.33 (37%) in r²SCAN+rVV10, 0.18 (21%) in optB88-vdW and 0.27 (30%) in RPBE. These are too few for a pass."], "members": [{"member": "none", "rev-vdW-DF2": 0.5, "r²SCAN+rVV10": 0.25, "optB88-vdW": 0.49, "RPBE": 1.02}, {"member": "Si*, 25 in the cell, or 15.8 a nm²", "note": "Its own record lists doubts.", "rev-vdW-DF2": 0.62, "r²SCAN+rVV10": 0.58, "optB88-vdW": 0.56, "RPBE": 1.24}], "agreement": {"margin": 0.05, "all methods but RPBE": {"on_each_member's_sign": {"agree": 2, "disagree": 0}, "on_each_pair's_order": {"agree": 1, "disagree": 0}}, "all methods": {"on_each_member's_sign": {"agree": 2, "disagree": 0}, "on_each_pair's_order": {"agree": 1, "disagree": 0}}, "r²SCAN+rVV10 against rev-vdW-DF2": {"on_each_member's_sign": {"agree": 2, "disagree": 0}, "on_each_pair's_order": {"agree": 1, "disagree": 0}, "mean_difference": -0.145, "mean_absolute_difference_as_percent_of_the_mean_size": 25.9, "mean_absolute_difference_in_changes_between_members_as_percent_of_their_mean_size": 175.0}, "optB88-vdW against rev-vdW-DF2": {"on_each_member's_sign": {"agree": 2, "disagree": 0}, "on_each_pair's_order": {"agree": 1, "disagree": 0}, "mean_difference": -0.035, "mean_absolute_difference_as_percent_of_the_mean_size": 6.2, "mean_absolute_difference_in_changes_between_members_as_percent_of_their_mean_size": 41.7}, "RPBE against rev-vdW-DF2": {"on_each_member's_sign": {"agree": 2, "disagree": 0}, "on_each_pair's_order": {"agree": 1, "disagree": 0}, "mean_difference": 0.57, "mean_absolute_difference_as_percent_of_the_mean_size": 101.8, "mean_absolute_difference_in_changes_between_members_as_percent_of_their_mean_size": 83.3}}}]}